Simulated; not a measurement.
{"formula": "Sr9Sn3N2", "space_group": "P-3m1", "property": "relaxed structure and formation energy", "method": {"name": "r²SCAN", "program": "dft", "known_error": "On alloys and other crystals with few anions or none in our tests, it missed measured formation enthalpies by 0.05 eV per atom and volumes by 1.5% on average. Its competing phases and elements may have used any of our builds. Put on one zero, their energies agreed within 0.13 meV per atom in nine of ten, but about one magnetic run in fifty ended in another state."}, "notes": ["A learned potential took the relaxation's first steps, and DFT finished it. No distortion of lower symmetry was looked for, except any that an order of spins or orbitals brings, so the crystal may be unstable against one.", "The values with spin–orbit coupling rest on a further run, with no atom moved and the spins started along c. All the others leave it out.", "The hull is built from a list of measured and predicted phases of these elements, in the same method. Most of those were relaxed by a learned potential and then loosely by DFT, which in a few left the potential's cell as it was.", "The states at the Fermi level are averaged over about 0.1 eV.", "A label such as Sr1 counts that element's sites, in the structure's order.", "The formation energy is relative to fcc Sr (ferromagnetic in r²SCAN, unlike the real metal; the moments lower that metal by about 8 meV per Sr atom), grey Sn and N₂ molecules.", "Our list of phases has no other structure of this formula, so none was compared."], "caution": "Some of these results are doubtful; see the notes after them.", "values": {"formation_energy_eV_per_atom": -0.792, "energy_above_hull_meV_per_atom": 0, "cohesive_energy_eV_per_atom": 3.33, "band_gap_eV": 0.0, "states_at_fermi_level_per_eV_per_atom": 0.49, "unenhanced_sommerfeld_coefficient_mJ_per_K2_per_mol_of_atoms": 1.16, "density_g_per_cm3": 4.45, "volume_Å3_per_atom": 31.28, "magnetic_order": "ferromagnetic", "kind_of_order_is_decided_in_this_method": true, "net_moment_μB_per_formula_unit": 0.83, "formation_energy_with_spin_orbit_eV_per_atom": -0.793, "band_gap_with_spin_orbit_eV": 0.0, "states_at_fermi_level_with_spin_orbit_per_eV_per_atom": 0.46, "dimensions_of_bonding": 3, "is_polar": false, "nearest_neighbours_Å": {"Sr–N": 2.47, "Sr–Sn": 3.7}, "neighbours": {"Sr1": "2 N at 2.66 Å (180° apart), 8 Sr (4 at 3.61 and 4 at 3.72 Å) and 4 Sn (2 at 3.72 and 2 at 3.76 Å)", "Sr2": "1 N at 2.47 Å, 4 Sr (2 at 3.54 and 2 at 3.61 Å) and 4 Sn (1 at 3.70 and 3 at 3.72 Å)", "Sn1": "12 Sr (6 at 3.70 and 6 at 3.72 Å) [cuboctahedron]", "Sn2": "12 Sr (9 at 3.72 and 3 at 3.76 Å) [cuboctahedron]", "N": "6 Sr (3 at 2.47 and 3 at 2.66 Å) [NSr₆ octahedron]"}, "lowest_mixture_of_other_formulas": [{"formula": "Sr6Sn2N", "space_group": "Fm-3m", "share_of_atoms": 0.643, "formation_energy_eV_per_atom": -0.762, "structure_is_from": "Alexandria"}, {"formula": "Sr7Sn3N2", "space_group": "Pmna", "share_of_atoms": 0.286, "formation_energy_eV_per_atom": -0.811, "structure_is_from": "OQMD"}, {"formula": "Sr2N", "space_group": "R-3m", "share_of_atoms": 0.071, "formation_energy_eV_per_atom": -0.683, "structure_is_from": "the Materials Project"}], "energy_above_that_mixture_meV_per_atom": -21}, "structure": {"cell": {"a": 7.44, "c": 9.137}, "sites": [["Sr", "3e", 0.5, 0, 0], ["Sr", "6i", 0.1746, 0.8254, 0.322], ["Sn", "1a", 0, 0, 0], ["Sn", "2d", "1/3", "2/3", 0.6626], ["N", "2d", "1/3", "2/3", 0.1708]], "relaxed_in": "r²SCAN", "before_relaxation": {"source": "a calculated one from the Alexandria database", "space_group": "P-3m1", "cell": {"a": 7.482, "c": 9.193}, "sites": [["Sr", "3e", 0.5, 0, 0], ["Sr", "6i", 0.1748, 0.8252, 0.3219], ["Sn", "1a", 0, 0, 0], ["Sn", "2d", "1/3", "2/3", 0.6624], ["N", "2d", "1/3", "2/3", 0.1714]]}}, "notes_on_the_results": {"notes": ["The relaxed crystal is itself among the listed phases, one from Alexandria.", "DFT often gives a metal weak moments that the real one lacks, so this one's may not be real."]}, "run_times": {"relaxation_and_ground_state": ["The learned potential PET-MAD, first guess at the structure, which DFT may not use (14 atoms): 10 s on 4 vCPUs (AMD EPYC).", "r²SCAN single point, 2 runs (14 atoms): 11 s (100 k-points, light settings) and 17 s (18 k-points, spin-polarised) on 4 vCPUs (AMD EPYC).", "r²SCAN single point, 10 runs: from 8 s (14 atoms, 100 k-points, spin-polarised, light settings) to 37 s (28 atoms, 72 k-points, spin-polarised, light settings) on 16 vCPUs, summing to 2.9 min.", "r²SCAN relaxation, 3 runs (14 atoms, 100 k-points, 5 steps): from 12 s to 18 s (spin-polarised) on 16 vCPUs (AMD EPYC), summing to 48 s.", "r²SCAN single point with band energies (14 atoms, 288 k-points, bands at 74 k-points, spin-polarised): 32 s on 16 vCPUs (AMD EPYC).", "r²SCAN single point with density of states (14 atoms, 4×4×4 k-mesh, 8×8×8 k-mesh for the density of states, spin-polarised): 27 s on 16 vCPUs (AMD EPYC).", "r²SCAN+SOC single point with density of states (14 atoms, 4×4×4 k-mesh, 8×8×8 k-mesh for the density of states): 53 s on 16 vCPUs (AMD EPYC).", "Together these used 92 vCPU-minutes."]}}